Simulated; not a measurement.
{"material": "amorphous Ge₄₉Te₅₁", "family": "selector and phase-change alloys", "design": {"base": "Te", "second": "Ge", "second_percent": 49, "third": null, "third_percent": 0, "fourth": null, "fourth_percent": 0}, "nominal_atomic_percent": {"Ge": 49.0, "Te": 51.0}, "method": "One cell of this glass, which learned potentials quenched from the melt and DFT then relaxed. One cell's values scatter about the glass's. The melts were cooled under a load, which was chosen to bring six trial glasses near their measured densities. So fast a quench leaves more disorder than a real glass has, and the composition may really crystallise or unmix. VASP then calculated the cells in r²SCAN+rVV10 at one k-point, without spin. A cell counts as relaxed if no force is over 0.15 eV/Å. A learned potential proposes how the ions follow a strain or a field, and directions in which it slides are pinned. That can leave one cell's modulus a fifth too high. The moduli are Voigt's averages, an upper bound. Neighbours are counted within 0.4 Å of the sum of their covalent radii but not across four-membered rings, and their means are over the atoms. The mean bond length averages each kind of bond's median. The formation energy is from the elements' crystals and molecules, whose runs had their own cutoff and k-meshes, with no correction. The electrons' responses are plain r²SCAN's. The spectrum is of independent electrons on a finer mesh, with the empty bands raised by HSE06's shift. Tauc's line is fitted where α is 100,000 to 400,000 per cm. The index is at 1550 nm, from that spectrum alone. The index leaves out the defects' absorption, below the Tauc gap or under 0.25 eV in r²SCAN. A nearly gapless cell's index can be a fifth from the others'.", "check_against_measurements": {"summary": "Against measurements on chalcogenide films and glasses, this method's mean error, and its root-mean-square error in a change, were: density 3% low and 4% (32 cases, and 1 with no value); Young's modulus 14% low and 20% (32 cases); index 7% high and 11% (18 cases); dielectric constant κ 4% high and 24% (8 cases, and 2 with no value); Tauc gap 22% low and 29% (27 cases). Over amorphous materials of all sorts, they were 1% high and 2% for 50 bond lengths, and 1% high and 13% for 53 coordination numbers. Between like materials the Tauc gap did no better than predicting no change. There were too few cases to judge dielectric constant κ. No formation energy or thermal conductivity was compared.", "properties": {"density": {"bar": "met", "least_change_taken_as_resolved": "10%"}, "Young's modulus": {"bar": "missed, with an error in a change of 20%, against a bar of 13% and 44% for predicting no change", "least_change_taken_as_resolved": "22%"}, "refractive index": {"bar": "missed, with an error in a change of 11%, against a bar of 3.5% and 22% for predicting no change", "least_change_taken_as_resolved": "13%"}, "mean bond length": {"bar": "missed, with an error in a change of 2.7% among films, against a bar of 2% and 22% for predicting no change", "least_change_taken_as_resolved": "4%"}, "mean coordination number": {"bar": "missed, with an error in a change of 13% (15% among films), against a bar of 10% and 69% for predicting no change", "least_change_taken_as_resolved": "17%"}}, "failed": {"Tauc gap, between like materials": "an error in a change of 29%, against a bar of 9% and 24% for predicting no change"}}, "atoms_in_the_cell": {"Ge": 49, "Te": 51}, "density_g_per_cm3": 5.479, "youngs_modulus_gpa": 26.158, "mean_coordination": 2.96, "mean_bond_length_angstrom": 2.721, "formation_energy_ev_per_atom": 0.071, "static_dielectric_constant": 29.987, "refractive_index": 4.801, "tauc_gap_ev": 0.473, "bulk_modulus_gpa": 19.461, "shear_modulus_gpa": 10.25, "electronic_dielectric_constant": 18.209, "hse06_gap_between_levels_at_gamma_ev": 0.594, "failures": [], "structure_from_the_learned_potential": {"cubic_cell_side_angstrom": 14.371, "positions_angstrom": {"Ge": [[11.778, 12.67, 3.377], [9.077, 10.779, 12.576], [12.458, 3.136, 7.859], [10.838, 10.447, 6.493], [11.589, 4.825, 11.714], [12.73, 12.08, 12.385], [3.087, 4.521, 1.699], [0.189, 1.954, 7.173], [7.171, 8.694, 5.742], [13.861, 0.098, 12.443], [9.254, 7.554, 14.15], [10.272, 2.761, 6.726], [4.935, 8.896, 8.539], [6.155, 2.979, 7.484], [8.026, 5.955, 12.686], [4.193, 12.802, 3.469], [4.068, 4.804, 12.703], [9.365, 0.693, 5.807], [0.47, 8.689, 4.842], [11.076, 6.257, 5.458], [0.832, 1.9, 10.803], [2.426, 8.786, 8.238], [6.0, 7.09, 1.761], [13.877, 3.678, 0.974], [13.531, 12.564, 1.547], [2.387, 6.031, 8.622], [10.4, 0.346, 3.569], [0.117, 11.415, 7.724], [1.912, 1.168, 1.535], [7.541, 6.274, 10.21], [8.324, 0.829, 9.825], [10.824, 8.796, 12.649], [6.168, 13.538, 6.249], [14.13, 0.746, 4.935], [0.842, 6.46, 13.165], [10.44, 4.014, 1.08], [3.113, 0.112, 11.373], [6.468, 2.285, 11.089], [5.705, 13.231, 13.579], [12.812, 3.002, 10.36], [10.036, 0.301, 13.883], [6.783, 9.482, 3.327], [2.57, 10.939, 12.853], [11.792, 13.987, 8.734], [3.969, 2.113, 4.581], [13.479, 8.791, 10.177], [4.003, 6.84, 5.153], [3.811, 7.993, 0.773], [11.899, 8.891, 2.017]], "Te": [[2.184, 3.15, 8.47], [4.79, 1.5, 13.005], [0.326, 14.31, 8.859], [8.7, 1.128, 1.785], [1.091, 13.566, 3.187], [9.553, 8.04, 6.813], [5.819, 6.754, 7.121], [12.74, 5.668, 7.392], [9.188, 6.278, 2.037], [11.627, 11.564, 10.0], [9.393, 3.697, 12.843], [7.004, 1.667, 5.189], [4.587, 0.872, 2.231], [12.377, 5.686, 14.101], [1.803, 13.497, 13.595], [12.782, 6.845, 3.579], [12.728, 13.001, 5.813], [12.919, 1.156, 0.366], [11.181, 1.001, 11.005], [9.034, 13.334, 7.676], [0.226, 6.238, 10.301], [14.279, 10.079, 2.345], [6.889, 12.303, 3.812], [9.333, 4.425, 4.906], [12.233, 2.222, 3.875], [5.308, 4.635, 10.263], [10.371, 10.456, 3.764], [10.889, 12.067, 14.356], [8.499, 10.13, 9.99], [13.43, 9.395, 12.964], [5.513, 0.785, 9.011], [1.634, 6.815, 1.781], [7.503, 9.519, 14.332], [1.565, 3.164, 3.518], [13.154, 9.102, 6.984], [3.823, 10.601, 0.872], [6.388, 10.677, 7.312], [5.178, 5.137, 3.547], [4.162, 9.132, 3.9], [4.6, 12.048, 11.377], [1.602, 6.144, 5.959], [1.356, 10.409, 10.028], [3.459, 14.089, 5.862], [8.051, 13.418, 12.247], [6.221, 4.959, 0.012], [10.732, 7.104, 10.59], [3.407, 7.455, 12.51], [2.248, 10.633, 6.262], [8.647, 3.408, 8.675], [1.336, 3.748, 13.374], [6.253, 8.646, 10.872]]}}, "structure_relaxed_by_dft": {"cubic_cell_side_angstrom": 14.503, "positions_angstrom": {"Ge": [[11.935, 12.832, 3.44], [9.352, 10.78, 12.576], [12.488, 3.263, 8.011], [10.873, 10.594, 6.54], [11.86, 5.064, 11.706], [12.759, 12.281, 12.703], [2.877, 4.596, 1.298], [0.064, 1.993, 7.281], [7.233, 8.855, 5.792], [14.087, 0.064, 12.629], [9.021, 7.829, 14.26], [10.325, 2.838, 6.762], [4.89, 8.951, 8.55], [6.107, 2.968, 7.682], [8.097, 6.068, 12.742], [4.103, 12.78, 3.667], [4.108, 4.692, 13.099], [9.434, 0.723, 5.831], [0.478, 8.776, 4.913], [11.123, 6.319, 5.483], [1.046, 2.053, 10.76], [2.361, 8.825, 8.174], [6.064, 7.008, 1.806], [13.742, 3.514, 1.296], [13.73, 12.756, 1.637], [2.485, 6.058, 8.63], [10.437, 0.337, 3.558], [0.092, 11.575, 7.749], [1.988, 1.138, 1.505], [7.409, 6.205, 10.274], [8.448, 0.777, 9.885], [11.11, 8.479, 12.977], [6.327, 13.659, 6.321], [14.115, 0.839, 5.045], [0.913, 6.586, 13.218], [10.896, 4.566, 0.967], [3.182, 0.011, 11.601], [6.594, 2.228, 11.27], [5.929, 13.061, 13.547], [13.073, 3.114, 10.501], [10.267, 0.221, 14.068], [6.848, 9.561, 3.326], [2.588, 10.896, 12.933], [11.943, 14.16, 8.986], [4.067, 1.879, 4.736], [13.614, 8.945, 10.22], [4.093, 6.764, 5.093], [3.892, 8.019, 0.766], [12.141, 9.053, 2.079]], "Te": [[2.229, 3.122, 8.321], [5.03, 1.258, 13.228], [0.312, 0.03, 9.052], [8.827, 1.141, 1.711], [1.078, 13.886, 3.391], [9.629, 8.138, 6.865], [5.895, 6.829, 7.099], [12.774, 5.785, 7.473], [9.341, 6.571, 2.008], [11.622, 11.808, 10.343], [9.688, 3.951, 12.969], [6.978, 1.757, 5.317], [4.609, 0.685, 2.366], [12.523, 6.321, 14.037], [1.859, 13.453, 13.77], [12.91, 6.938, 3.672], [12.77, 13.232, 5.902], [13.041, 1.003, 0.461], [11.334, 1.206, 11.114], [9.106, 13.471, 7.682], [0.354, 6.406, 10.298], [14.478, 10.276, 2.622], [6.858, 12.34, 3.856], [9.316, 4.513, 4.93], [12.229, 2.315, 3.937], [5.23, 4.533, 10.542], [10.495, 10.61, 3.8], [10.958, 12.137, 0.221], [8.589, 9.77, 10.111], [13.584, 9.728, 13.032], [5.664, 0.699, 9.154], [1.596, 6.937, 1.631], [7.489, 9.899, 14.337], [1.369, 3.315, 3.148], [13.239, 9.29, 7.005], [3.855, 10.64, 0.803], [6.389, 10.785, 7.391], [5.037, 5.034, 3.376], [4.2, 9.09, 3.903], [4.586, 12.084, 11.369], [1.733, 6.078, 5.94], [1.38, 10.478, 10.027], [3.58, 14.094, 6.074], [8.267, 13.3, 12.168], [6.439, 4.913, 14.489], [10.729, 7.242, 10.607], [3.578, 7.377, 12.635], [2.196, 10.746, 6.273], [8.693, 3.385, 8.751], [0.971, 3.849, 13.589], [6.192, 8.614, 10.931]]}}, "run_times": ["melt and quench on a learned NEP in LAMMPS, and an anneal on PET-MAD-S 1.6, 6 runs (100 atoms): 895 to 1,823 s each on 4 vCPUs (AMD EPYC).", "r²SCAN+rVV10 relaxation in VASP, 5 runs (100 atoms): 539 to 1,268 s each on 16 vCPUs (AMD EPYC, Intel Xeon).", "r²SCAN response to a field in VASP, 2 runs (100 atoms): 1,639 to 1,883 s each on 16 vCPUs (Intel Xeon).", "r²SCAN+rVV10 force constants in VASP, 2 runs (100 atoms): 369 to 578 s each on 16 vCPUs (AMD EPYC, Intel Xeon).", "r²SCAN+rVV10 elastic constants in VASP, 5 runs (100 atoms): 666 to 1,557 s each on 16 vCPUs (AMD EPYC, Intel Xeon).", "HSE06 levels in VASP, 4 runs (100 atoms): 142 to 271 s each on 16 vCPUs (AMD EPYC, Intel Xeon).", "r²SCAN optical spectrum in VASP, 4 runs (100 atoms): 361 to 577 s each on 16 vCPUs (AMD EPYC, Intel Xeon).", "r²SCAN response to a field in VASP, with no result, 2 runs: 49 to 136 s each on 16 vCPUs (AMD EPYC, Intel Xeon)."]}